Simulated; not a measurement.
{"property": "XPS core-level shifts at a defect", "host": "In₀.₅Ga₀.₅As, with In and Ga in alternate (001) planes (the real alloy is mostly random)", "formula": "InGaAs2", "space_group": "P-4m2", "defect": "Si on a site of In next to Zn on a site of Ga", "symbol": "Si_In–Zn_Ga(0)", "charge": 0, "series": ["Core-level shifts of Si in In₀.₅Ga₀.₅As, with In and Ga in alternate (001) planes (the real alloy is mostly random)", "Core-level shifts of Zn in In₀.₅Ga₀.₅As, with In and Ga in alternate (001) planes (the real alloy is mostly random)", "Core-level shifts of the host's atoms around a guest on a site of In next to Zn on a site of Ga in In₀.₅Ga₀.₅As, with In and Ga in alternate (001) planes (the real alloy is mostly random)"], "method": "Every value is calculated by DFT, and not measured, in the plane-wave PAW program VASP 6.6.1. The cell has 216 sites, on a lattice from r²SCAN in our DFT code, with one mean-value k-point, a cutoff of 410 eV, a finer grid for the density than usual and the PAW files As_GW, Ga_GW, In, Si_GW and Zn. The start is the lowest state of this charge in an earlier search of many sites, shapes and spins, in r²SCAN and HSE06. Its relaxation is in the meta-GGA r²SCAN, as a closed shell. That state's bonds, charges and core levels are used to choose at most three atoms, within 5.5 Å of the defect. On that structure, r²SCAN, the screened hybrid HSE06 and the GGA PBEsol give each one's binding energy as the difference of two total energies (ΔSCF), without and with a whole core hole. Its electron leaves the cell, the valence electrons relax, and the atoms and the other core electrons are held. The hole has no spin, and there is no spin–orbit coupling. Such an energy holds a constant of the PAW file, so only its shift is given, from a reference in the same supercell. Our own code aligns each cell with the perfect one by its far atoms' core levels, and takes out the potential of a charged defect's images, as Kumagai and Oba's point charges (Phys. Rev. B 89, 195205) in the crystal's calculated static permittivity. Bader charges are from critic2, with the smooth valence density summed in the whole density's basins, so they can differ from all-electron ones. The warm-ups start from neutral atoms' density, which in a charged cell draws a harmless warning from VASP's mixer (BRMIX).", "definitions": "A positive shift is to a higher binding energy. It's that between two peaks of one sample, with one Fermi level, in the limit of few defects. A defect that moves the Fermi level also moves all the peaks together, which isn't counted. A charged defect's own potential is counted, with no screening by free carriers or by a nearby defect of the other sign. The initial-state part is from the Kohn–Sham core level in the ground state, and the screening part is the rest, which is negative where the electrons screen the hole better than at the reference. The final state is the one that an SCF with a closed shell reached, and there are no satellites, widths or intensities. Few atoms lie beside a dilute defect, so a shift doesn't show that its peak could be seen. A small v is a vacancy.", "lab_check": "This method missed its lab check, whose mark was a mean miss of 25%. On 36 shifts of a host's atom with one or two known bonds changed, r²SCAN's mean miss was 0.63 eV, or 56% of the measured shifts' mean size (59% in HSE06 and 52% in PBEsol). Of the 34 that were measured at 0.3 eV or more, it gave 33 the right sign and 1 almost no shift, but it gave the smaller shift of Si–H in silicon the wrong sign. All are lines of O, C, Si, Ge or As, so no metal's line was checked, and none was measured at a lone defect in a bulk crystal. They are of the same bond at a surface, at an interface or in a film, where its strain, screening and charge differ. Our shift was too large in 13 of the 14 where our defect was charged (mostly O–H), and too small in 15 of the 22 where it was neutral. On 6 shifts between two forms of a guest, mostly in heavily doped or implanted samples, r²SCAN's mean miss was 2.55 eV (89%), with every sign right. Most of that miss is from two shifts in SiO₂ between forms of opposite charge, which it made about 2.5 times too large.", "known_error": "In our tests in r²SCAN, a cell about twice as large moved 35 shifts at 16 charged defects by a mean 0.02 eV (1.5% of their mean size) and at most 0.08, and 12 shifts at 6 neutral ones by a mean 0.04 eV (6%) and at most 0.15, at a deep defect in silicon. A cutoff of 600 eV with harder PAW files for the light elements moved 20 shifts by a mean 0.01 eV (0.7%). Like atoms' core levels in the perfect cells differ by up to 0.04 eV, and mostly by under 0.01, so a shift of under 0.1 eV means little. Searching 61 defects again, with three times the random moves, found a lower state at 7 of their 183 stable charges (4%).", "notes": ["With one k-point, atoms that should be alike beside a deep defect in silicon can differ in their places and shifts, and the most shifted of them is the one given. This host's narrow gap probably gives it the same error.", "In our tests on a few gas molecules, the frozen core of this PAW file for Si made Si 2p shifts about 10% larger than all-electron ΔSCF's in PySCF with bonds to F or Cl, and about 20% with bonds to O.", "This PAW file for As freezes the shallow 3d shell that holds the hole, which can put its shifts off, above all beside O or F. "], "lines": [{"line": "Si 2p", "atom": "Si1", "which": "the defect's own Si", "neighbours_in_r²SCAN": "4 As at 2.39 to 2.42 Å", "Bader_charge_in_r²SCAN_e": 1.11, "against": "the line of Si_Ga(+1) in the same crystal", "shift_eV": {"r²SCAN": -0.35, "HSE06": -0.35, "PBEsol": -0.32}, "agreement_between_methods": "The three methods agree on the sign. They span 0.03 eV, or 9% of their mean size.", "parts_in_r²SCAN_eV": {"initial_state": -0.34, "screening": -0.01}, "alignment_and_images_included_in_r²SCAN_eV": -0.18, "reference_sites_in_r²SCAN": [{"neighbours": "4 As at 2.40 Å", "Bader_charge_e": 1.15}]}, {"line": "Zn 2p", "atom": "Zn2", "which": "the defect's own Zn", "neighbours_in_r²SCAN": "4 As at 2.46 to 2.54 Å", "Bader_charge_in_r²SCAN_e": 0.58, "against": "the line of Zn_Ga(-1) in the same crystal", "shift_eV": {"r²SCAN": 0.27, "HSE06": 0.28, "PBEsol": 0.25}, "agreement_between_methods": "The three methods agree on the sign. They span 0.03 eV, or 11% of their mean size.", "parts_in_r²SCAN_eV": {"initial_state": 0.25, "screening": 0.02}, "alignment_and_images_included_in_r²SCAN_eV": 0.15, "reference_sites_in_r²SCAN": [{"neighbours": "4 As at 2.47 Å", "Bader_charge_e": 0.58}]}, {"line": "As 3d", "atom": "As3", "which": "the As whose bonds the defect changes most, or one of several such, which is on or near a site of its own, 2.4 Å from the nearest part of the defect", "neighbours_in_r²SCAN": "1 Si at 2.39 Å, 1 Ga at 2.52 Å, 1 Zn at 2.54 Å and 1 In at 2.65 Å", "Bader_charge_in_r²SCAN_e": -0.75, "against": "the line of As in the perfect crystal", "shift_eV": {"r²SCAN": 0.18, "HSE06": 0.17, "PBEsol": 0.16}, "agreement_between_methods": "The three methods agree on the sign. They span 0.02 eV, or 12% of their mean size.", "parts_in_r²SCAN_eV": {"initial_state": 0.14, "screening": 0.04}, "alignment_and_images_included_in_r²SCAN_eV": -0.03, "reference_sites_in_r²SCAN": [{"neighbours": "2 Ga at 2.48 Å and 2 In at 2.63 Å", "Bader_charge_e": -0.69}]}], "structure_in_r²SCAN": {"shape": "One Si lies on a 4-fold site of In, with 4 As at 2.39 to 2.42 Å. One Zn lies on a 4-fold site of Ga, with 4 As at 2.46 to 2.54 Å. Those two atoms are 4.13 Å apart.", "largest_force_eV_per_Å": 0.02, "triplet_above_the_closed_shell_at_this_structure_and_k_point_eV": 1.18, "nearest_and_most_shifted_atoms": {"columns": "atom, x, y and z (Å from the defect's middle), Bader charge (e), and initial-state shift (eV; As 3d, Ga 2p, In 3d, Si 2p and Zn 2p) from its own site in the perfect crystal, or for one of the defect's own atoms from its reference. The initial-state shifts of Ga and In are rough here, with the d shell frozen, which has moved them by up to 0.6 eV, or more than their size", "rows": ["Si1 1.052 1.012 -1.458 +1.11 -0.34", "Zn2 -1.052 -1.012 1.458 +0.58 +0.25", "As3 1.029 -0.869 0.011 -0.75 +0.14", "As4 2.956 1.034 -2.938 -0.76 +0.43", "As5 1.027 2.935 0.007 -0.75 +0.40", "As6 -0.885 1.021 -2.907 -0.74 +0.42", "As7 -1.045 1.016 2.844 -0.70 -0.29", "As8 -3.142 -1.062 0.167 -0.70 -0.32", "As9 -1.027 -3.097 2.803 -0.70 -0.30", "Ga10 -1.062 3.041 1.496 +0.67 +0.03", "In11 -3.105 0.996 -1.407 +0.70 +0.00", "Ga12 3.106 -0.996 1.428 +0.68 +0.06", "In13 1.036 -3.062 -1.468 +0.70 +0.02", "In14 5.152 1.029 -1.430 +0.70 +0.11", "Ga15 3.060 -1.066 -4.380 +0.68 +0.16", "Ga16 3.113 3.045 1.462 +0.68 +0.12", "Ga17 -0.997 3.102 -4.368 +0.68 +0.16"]}, "references": {"Si_Ga(+1)": "One Si lies on a 4-fold site of Ga, with 4 As at 2.40 Å.", "Zn_Ga(-1)": "One Zn lies on a 4-fold site of Ga, with 4 As at 2.47 Å."}, "primitive_cell_Å": ["4.1530 0.0000 0.0000", "0.0000 4.1530 0.0000", "0.0000 0.0000 5.9224"], "supercell_matrix": [[3, -3, 0], [3, 3, 0], [0, 0, 3]], "nearest_image_Å": 17.6}, "run_times": ["r²SCAN relaxation in VASP, with core levels and a triplet's single point, 3 runs (216 atoms): 1,240 to 2,156 s each on 16 vCPUs (AMD EPYC).", "r²SCAN relaxation of the perfect cell in VASP, with core levels (216 atoms): 1,506 s on 16 vCPUs (AMD EPYC).", "r²SCAN single point in VASP, and its Bader charges in critic2, 4 runs (216 atoms): 931 to 1,605 s each on 16 vCPUs (AMD EPYC, Intel Xeon).", "r²SCAN single points without a core hole and with each, in VASP, from a semilocal warm-up, 4 runs (216 atoms): 1,099 to 2,863 s each on 16 vCPUs (AMD EPYC, Intel Xeon).", "HSE06 single point without a core hole, in VASP, from a semilocal warm-up, 4 runs (216 atoms): 2,201 to 3,449 s each on 16 vCPUs (AMD EPYC, Intel Xeon).", "HSE06 single point with a core hole, in VASP, from a semilocal warm-up, 6 runs (216 atoms): 2,261 to 3,953 s each on 16 vCPUs (AMD EPYC, Intel Xeon).", "PBEsol single points without a core hole and with each, in VASP, from a semilocal warm-up, 4 runs (216 atoms): 422 to 1,661 s each on 16 vCPUs (AMD EPYC, Intel Xeon).", "PBEsol single point without a core hole, in VASP, from a semilocal warm-up (216 atoms): 262 s on 16 vCPUs (AMD EPYC)."]}